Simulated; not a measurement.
{"formula": "Ba3Al", "space_group": "Pnma", "property": "Bader charges", "method": {"name": "r²SCAN, with Bader's analysis of the density", "program": "our DFT code", "known_error": "In our tests on over 100 crystals, our DFT code's and VASP's mean charges of an element differed by 0.01 e in the median, and by about 0.3 e at most, in perchlorates, where our DFT code's match a calculation with all the electrons."}, "notes": ["A Bader charge is not an oxidation state: in a salt it's usually smaller, and in an alloy it also counts how the atoms share the space.", "Our own script averages the atoms' charges, and gives any maximum of the density on a bond between two like atoms of a non-metal or metalloid to those atoms.", "Electrons between the atoms, as in an electride, count as an atom's unless the density has a maximum there."], "caution": "The crystal's structure or ground state is in some doubt; see the notes after the results.", "values": {"mean_charges_e": {"Ba": 0.82, "Al": -2.19}, "mean_basin_volumes_Å3": {"Ba": 43.9, "Al": 65.9}, "electrons_outside_the_atoms_per_formula_unit": 0.27}, "structure": {"cell": {"a": 8.956, "b": 11.66, "c": 7.856}, "sites": [["Ba", "4c", 0.0316, 0.25, 0.1252], ["Ba", "8d", 0.1718, 0.0645, 0.6778], ["Al", "4c", 0.3914, 0.25, 0.9531]], "relaxed_in": "r²SCAN", "starting_structure": "a calculated one from the Alexandria database"}, "ground_state": {"method": "r²SCAN", "program": "our DFT code", "energy_above_hull_meV_per_atom": 50, "magnetic_order": "ferromagnetic"}, "notes_on_the_results": {"notes": ["The density has maxima away from the nuclei, whose 0.27 electrons per formula unit belong to no atom.", "The basins leave out 4% of the cell, where the density is under 0.001 electrons per bohr³ or belongs to no atom.", "The remaining notes are on the crystal's structure and ground state.", "DFT often gives a metal weak moments that the real one lacks, so this one's may not be real."]}, "run_times": {"this_property": ["Our DFT code, r²SCAN single point with Bader charges (16 atoms, 120 k-points, spin-polarised): 7.9 min on 16 vCPUs (AMD EPYC)."]}}